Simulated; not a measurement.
{"formula": "Cs2NaCrF6", "space_group": "R-3m", "property": "surface energy and band edges", "of": {"face": "(1 1 -2 0)", "termination": "2 F, with Cs2NaCrF2 at 1.35 Å beneath it as cut"}, "method": {"name": "r²SCAN+U (U = 1 eV on Cr) on a slab, with HSE06 for the band edges that are marked so", "program": "dft", "known_error": "Magnets with a gap are untested, and on ten faces of other crystals ionisation energies were on average 0.8 eV too low in r²SCAN and 0.4 eV off in HSE06, and up to 1.7 and 1.1 too low. No slab in those tests had a U."}, "notes": ["The slab was started in the crystal's magnetic order, and no other was tried at the face.", "The band edges are the crystal's own, and leave out the face's states in the gap.", "The moments are sizes, for each element's outermost atoms, however deep those lie. Each is within a sphere whose radius is about 0.4 of its atom's shortest bond, so a change in that bond at the face changes the value by that alone.", "The cut breaks 25.7 Cs–F (3.11 to 3.32 Å) and 3.7 Na–F (2.25 Å) bonds per nm², for the two new faces together.", "With a U, the d or f electrons at a face may have several states, and no other was sought.", "The slab is bare and stoichiometric. A learned potential (PET-OMat) chose its cut and starting positions, from which r²SCAN+U relaxed it, with its middle held. A reconstruction may have been missed.", "The remaining notes are on the crystal's structure and ground state.", "In our tests on five chlorides and bromides, the gap in r²SCAN with a U was up to 1.5 eV too narrow. We have tested no fluoride, whose gap may be several eV too narrow.", "r²SCAN+U can choose the wrong magnetic order, or give one to a crystal that really has none."], "caution": "The crystal's structure or ground state is in some doubt; see the notes after the results.", "structure": {"cell": {"a": 6.232, "c": 30.254}, "sites": [["Cs", "6c", 0, 0, 0.1279], ["Cs", "6c", 0, 0, 0.2822], ["Na", "6c", 0, 0, 0.4033], ["Cr", "3a", 0, 0, 0], ["Cr", "3b", 0, 0, 0.5], ["F", "18h", 0.142, 0.858, 0.4617], ["F", "18h", 0.1471, 0.8529, 0.0362]], "relaxed_in": "r²SCAN+U (U = 1 eV on Cr)", "starting_structure": "a measured one from the Crystallography Open Database", "slab": {"atoms": 120, "thickness_A": 18.7, "surface_cell": {"a": 10.71, "b": 10.79, "gamma": 109.6}}}, "values": {"surface_energy_J_per_m2": 0.39, "ionisation_energy_eV": 6.4, "electron_affinity_eV": 2.29, "ionisation_energy_hse06_eV": 7.57, "electron_affinity_hse06_eV": 1.71, "gap_at_face_eV": 3.4, "filled_surface_states_above_valence_top_eV": 0.71, "tensile_surface_stress_averaged_over_directions_N_per_m": 0.0, "outer_atoms_move_out_from_slab_middle_A": {"F": {"least": -0.25, "greatest": -0.07}}, "moment_within_spheres_of_topmost_atoms_μB": {"Cr": 2.38}, "their_moment_within_spheres_in_the_crystal_μB": {"Cr": 2.42}}, "ground_state": {"method": "r²SCAN+U", "program": "dft", "energy_above_hull_meV_per_atom": 0, "magnetic_order": "ferromagnetic", "kind_of_order_is_decided_in_this_method": false}, "notes_on_the_results": {"notes": ["The remaining notes are on the crystal's structure and ground state.", "The magnetic order is undecided, since the lowest states are too close to rank with confidence."]}, "run_times": {"this_property": ["The learned potential PET-OMat, first guess at the structure, which DFT may not use (20 atoms): 9 s on 4 vCPUs (AMD EPYC).", "The learned potential PET-OMat, screening and relaxations of candidate slabs, 5 runs: from 87 s (at most 96 atoms, 1 face) to 5.7 min (at most 96 atoms, 12 faces) on 16 vCPUs (AMD EPYC), summing to 19 min.", "r²SCAN+U relaxation in a fixed cell, 3 runs (spin-polarised, cell with vacuum): from 59 s (60 atoms, 6 k-points, 4 steps) to 2.0 min (80 atoms, 4 k-points, 5 steps) on 16 vCPUs (AMD EPYC), summing to 4.8 min.", "r²SCAN+U single point, 3 runs (spin-polarised): from 28 s (40 atoms, 24 k-points) to 93 s (80 atoms, 4 k-points, cell with vacuum) on 16 vCPUs (AMD EPYC), summing to 3.0 min.", "r²SCAN+U single point, 2 runs (20 atoms, spin-polarised): 16 s (32 k-points) and 42 s (40 k-points) on 4 vCPUs (Intel Xeon).", "r²SCAN+U single point (80 atoms, 8 k-points, spin-polarised, cell with vacuum): 6 s on one H100 GPU.", "r²SCAN+U relaxation in a fixed cell, 3 runs (spin-polarised, cell with vacuum): from 91 s (80 atoms, 6 k-points, 3 steps) to 4.5 min (120 atoms, 6 k-points, 5 steps) on 16 vCPUs (AMD EPYC), summing to 8.3 min.", "r²SCAN+U single point, 10 runs (spin-polarised): from 29 s (60 atoms, 4 k-points, cell with vacuum) to 12 min (60 atoms, 81 k-points, cell with vacuum) on 16 vCPUs (AMD EPYC), summing to 30 min.", "r²SCAN+U single point (20 atoms, 40 k-points, spin-polarised): 33 s on 4 vCPUs (AMD EPYC).", "r²SCAN+U single point with band energies, 3 runs (bands at 14 k-points, spin-polarised, cell with vacuum): from 2.7 min (80 atoms, 8 k-points) to 6.7 min (120 atoms, 8 k-points) on 16 vCPUs (AMD EPYC), summing to 15 min.", "r²SCAN+U single point with band energies (20 atoms, 25 k-points, bands at 1 k-point, spin-polarised): 15 s on 4 vCPUs (AMD EPYC).", "HSE06 single point with band energies (20 atoms, 25 k-points, bands at 4 k-points, spin-polarised): 39 s on 16 vCPUs (AMD EPYC).", "HSE06 single point, 3 runs (4 k-points, spin-polarised, cell with vacuum): from 2.2 min (60 atoms) to 8.3 min (80 atoms) on 16 vCPUs (AMD EPYC), summing to 15 min.", "Together these used 25 vCPU-hours and 6 s of an H100.", "These runs were for 4 cuts of its faces together."]}}